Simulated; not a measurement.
{"formula": "CaTiTeO6", "space_group": "P312", "property": "infrared spectrum", "method": {"name": "r²SCAN, from the harmonic vibrations at Γ and the Born charges", "program": "dft", "known_error": "In our tests of r²SCAN on 200 measured infrared and Raman lines of 41 crystals, half of the frequencies were within 1.6% and nine in ten within 7%, soft ones worst, but no intensity was compared with a measurement."}, "notes": ["By symmetry, the optical modes are 3A1, seen in Raman spectra alone; 5A2, seen in infrared spectra alone; and 8E, seen in both Raman and infrared spectra.", "Only a few kinds of bond are examined in naming a mode's motion, so it may also stretch others.", "The lines are at their harmonic, transverse frequencies. Stability away from Γ wasn't calculated. Intensities are areas, averaged over directions and for a mole of the formula as it's written. A relative one has the largest as 100, and is null where symmetry forbids the line. Brackets give the direction of the field that is absorbed. Only the main shares of the kinetic energy are given.", "The values leave out spin–orbit coupling.", "The remaining notes are on the crystal's structure and ground state.", "In a wide-gap oxide of Ti, V, Nb, Ta, Mo or W, the gap in r²SCAN is typically 0 to 15% below the measured edge of absorption, by our tests."], "caution": "Some of these results are doubtful; see the notes after them.", "values": {"infrared_active_lines": 13, "strongest_line_cm-1": 316, "its_intensity_km_per_mol": 2339, "total_intensity_km_per_mol": 8281, "highest_polar_longitudinal_frequency_cm-1": 747, "lines": [{"frequency_cm-1": 113, "symmetry": "A2 (∥ c)", "relative_intensity": 2, "raman_active": false, "kinetic_energy": "Ti 55%, Te 35%"}, {"frequency_cm-1": 191, "symmetry": "E (⊥ c)", "relative_intensity": 14, "raman_active": true, "kinetic_energy": "Ca 86%"}, {"frequency_cm-1": 192, "symmetry": "A2 (∥ c)", "relative_intensity": 8, "raman_active": false, "kinetic_energy": "Ca 49%, O 45%"}, {"frequency_cm-1": 235, "symmetry": "E (⊥ c)", "relative_intensity": 0, "raman_active": true, "kinetic_energy": "O 98%"}, {"frequency_cm-1": 279, "symmetry": "A2 (∥ c)", "relative_intensity": 5, "raman_active": false, "kinetic_energy": "O 60%, Ca 31%"}, {"frequency_cm-1": 316, "symmetry": "E (⊥ c)", "relative_intensity": 100, "raman_active": true, "kinetic_energy": "O 77%"}, {"frequency_cm-1": 336, "symmetry": "A1", "relative_intensity": null, "raman_active": true, "kinetic_energy": "O 100%"}, {"frequency_cm-1": 366, "symmetry": "E (⊥ c)", "relative_intensity": 12, "raman_active": true, "kinetic_energy": "Ti 59%, Te 24%, O 17%"}, {"frequency_cm-1": 439, "symmetry": "E (⊥ c)", "relative_intensity": 98, "raman_active": true, "kinetic_energy": "O 90%", "motion": "stretches Ti–O"}, {"frequency_cm-1": 499, "symmetry": "E (⊥ c)", "relative_intensity": 46, "raman_active": true, "kinetic_energy": "O 95%", "motion": "stretches Ti–O"}, {"frequency_cm-1": 528, "symmetry": "A2 (∥ c)", "relative_intensity": 17, "raman_active": false, "kinetic_energy": "O 82%", "motion": "stretches Ti–O"}, {"frequency_cm-1": 579, "symmetry": "E (⊥ c)", "relative_intensity": 15, "raman_active": true, "kinetic_energy": "O 96%", "motion": "stretches Te–O"}, {"frequency_cm-1": 619, "symmetry": "A2 (∥ c)", "relative_intensity": 27, "raman_active": false, "kinetic_energy": "O 79%, Te 16%", "motion": "stretches Te–O"}, {"frequency_cm-1": 661, "symmetry": "A1", "relative_intensity": null, "raman_active": true, "kinetic_energy": "O 100%", "motion": "stretches Ti–O"}, {"frequency_cm-1": 679, "symmetry": "E (⊥ c)", "relative_intensity": 9, "raman_active": true, "kinetic_energy": "O 92%", "motion": "stretches Te–O"}, {"frequency_cm-1": 695, "symmetry": "A1", "relative_intensity": null, "raman_active": true, "kinetic_energy": "O 100%", "motion": "stretches Te–O"}]}, "structure": {"cell": {"a": 5.16, "c": 5.007}, "sites": [["Ca", "1a", 0, 0, 0], ["Ti", "1d", "1/3", "2/3", 0.5], ["Te", "1f", "2/3", "1/3", 0.5], ["O", "6l", 0.3758, 0.0061, 0.7131]], "relaxed_in": "r²SCAN", "starting_structure": "a calculated one, made by putting other elements into a structure from the Materials Project or the Crystallography Open Database and relaxing it with the learned potential PET-OMat"}, "ground_state": {"method": "r²SCAN", "program": "dft", "energy_above_hull_meV_per_atom": 0, "magnetic_order": "none"}, "notes_on_the_results": {"notes": ["The second strongest line, at 439 cm⁻¹, is 98% as strong as the strongest, so a small error could make them change places.", "The Born charges, as means over directions and each element's atoms, are 2.69 for Ca, 4.84 for Ti, 4.96 for Te and −2.08 for O. A line's dipole needn't follow from the mean Born charges, since their principal values run from 2.94 to 5.78 for Ti, from 2.88 to 6.01 for Te and from −3.21 to −1.10 for O."]}, "run_times": {"this_property": ["r²SCAN DFPT Γ-point phonons, permittivity and Born charges with their ground state (9 atoms, 96 k-points, further k-points of its own for the field's response): 18 s on 16 vCPUs (AMD EPYC)."]}}